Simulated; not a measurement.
{"formula": "CaLa2AlN", "space_group": "P4/mmm", "property": "Bader charges", "method": {"name": "r²SCAN+rVV10, with Bader's analysis of the density", "program": "our DFT code", "known_error": "In our tests on over 100 crystals, our DFT code's and VASP's mean charges of an element differed by 0.01 e in the median, and by about 0.3 e at most, in perchlorates, where our DFT code's match a calculation with all the electrons."}, "notes": ["A Bader charge is not an oxidation state: in a salt it's usually smaller, and in an alloy it also counts how the atoms share the space.", "Our own script averages the atoms' charges, and gives any maximum of the density on a bond between two like atoms of a non-metal or metalloid to those atoms.", "Electrons between the atoms, as in an electride, count as an atom's unless the density has a maximum there."], "structure": {"cell": {"a": 5.089, "c": 4.884}, "sites": [["Ca", "1a", 0, 0, 0], ["La", "2e", 0, 0.5, 0.5], ["Al", "1c", 0.5, 0.5, 0], ["N", "1b", 0, 0, 0.5]], "relaxed_in": "r²SCAN+rVV10", "starting_structure": "a calculated one from the Alexandria database"}, "values": {"mean_charges_e": {"Ca": 1.31, "La": 1.31, "Al": -2.05, "N": -1.89}, "mean_basin_volumes_Å3": {"Ca": 14.9, "La": 25.2, "Al": 44.7, "N": 16.4}}, "ground_state": {"method": "r²SCAN+rVV10", "program": "our DFT code", "energy_above_hull_meV_per_atom": 0, "magnetic_order": "none"}, "run_times": {"this_property": ["Our DFT code, r²SCAN+rVV10 single point with Bader charges (5 atoms, 686 k-points): 12 s on 4 vCPUs (AMD EPYC)."]}}